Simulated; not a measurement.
{"formula": "K2MgSn2S6", "space_group": "C2/m", "property": "refractive index and optical absorption", "method": {"name": "r²SCAN+rVV10 by independent particles, moved to HSE06's gap, without excitons, local fields, phonons or spin–orbit coupling", "program": "dft", "known_error": "In our tests on 54 crystals with direct gaps over 1.2 eV, it missed the refractive index measured below the gap by 3% on average, while Abbe numbers were about a quarter too high, and absorption near the edge was often only half the measured."}, "notes": ["The onsets share the error of HSE06's gap. In our tests on 150 semiconductors to which it gave 1 to 4 eV, HSE06 missed the measured gap by 0.3 eV on average, and was up to about 1 eV too narrow in ionic ones.", "Coordinates of k are in the reciprocal axes of the conventional cell.", "The remaining notes are on the crystal's structure and ground state.", "The gap in r²SCAN+rVV10 is typically 20 to 30% too narrow, by our tests."], "values": {"refractive_index_at_long_wavelengths": 2.25, "electronic_permittivity": 5.05, "refractive_index_at_589_nm": 2.36, "refractive_index_at_589_nm_by_polarisation": {"perpendicular to the ab plane": 2.25, "along b": 2.42, "along a": 2.42}, "birefringence_at_long_wavelengths": 0.129, "birefringence_at_589_nm": 0.17, "abbe_number": 14, "onset_of_direct_absorption_at_1_per_μm_eV": 3.21, "onset_above_band_gap_eV": 0.49, "onset_of_direct_absorption_at_10_per_μm_eV": 3.56, "direct_absorption_at_589_nm_per_μm": 0, "efficiency_of_an_ideal_solar_cell_0.5_μm_thick_by_direct_absorption_percent": 2.6}, "structure": {"cell": {"a": 6.476, "b": 11.207, "c": 7.758, "beta": 105.77}, "sites": [["K", "4g", 0, 0.163, 0], ["Mg", "2c", 0, 0, 0.5], ["Sn", "4h", 0, 0.3325, 0.5], ["S", "4i", 0.2797, 0, 0.3099], ["S", "8j", 0.2316, 0.1699, 0.6915]], "relaxed_in": "r²SCAN+rVV10", "starting_structure": "a guess, made by putting other elements into another crystal's structure, and relaxing or resizing it with learned potentials"}, "ground_state": {"method": "r²SCAN+rVV10", "program": "dft", "energy_above_hull_meV_per_atom": 0, "magnetic_order": "none"}, "notes_on_the_results": {"notes": ["Every transition is moved up by 0.61 eV, which makes the least direct gap 3.01 eV, as in HSE06. The band gap in HSE06 is 2.72 eV, and without phonons nothing is absorbed between the two.", "The transition across r²SCAN+rVV10's least direct gap, at the zone-boundary point k = (0.5, 0.5, −0.5), is forbidden or nearly so: its Kane energy 2|p|²/m is under 0.01 eV. The first transition at that point whose mean Kane energy is 1 eV or more lies 1.14 eV higher.", "The polarisations' onsets lie close together: their spread, from where one reaches 1 per μm to where all do, is 0.06 eV.", "Up to 10 eV, the mean ε₂, smoothed by 0.1 eV, has peaks of 3.7 at 4.4 eV and 11 at 6.9 eV.", "Sunlight (AM1.5G) offers 3.8 mA/cm² above the band gap of 2.72 eV, of which a film 500 nm thick on a mirror, with no reflection at its front, absorbs 1.2 by direct transitions. With only the radiative loss of a perfect absorber with that gap, a film's efficiency would be 2.6%."]}, "run_times": {"this_property": ["HSE06 single point with band energies (11 atoms, 36 k-points, bands at 6 k-points): 22 s on 16 vCPUs (AMD EPYC).", "r²SCAN+rVV10 single point with independent-particle optics (11 atoms, 63 k-points, 96 bands, k·p interpolation between the k-points): 47 s on 4 vCPUs (AMD EPYC).", "r²SCAN+rVV10 single point with independent-particle optics (11 atoms, 63 k-points, 1 k-point for the optics, 20 empty bands): 24 s on 4 vCPUs (AMD EPYC).", "Together these used 11 vCPU-minutes."]}}